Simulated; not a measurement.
{"material": "amorphous W₇₀C₃₀", "nominal_atomic_percent": {"C": 30, "W": 70}, "how_its_cells_were_made": "The learned potential PET-MAD-S 1.6 cooled 6 melts of about 100 atoms (starting temperature 4500 K) at 120 K/ps, with its pressure corrected to DFT's, to 45% of their starting temperature, and then to 300 K in a few ps. VASP, in r²SCAN at one k-point, without spin, then relaxed each glass's atoms and volume at 0 K. So fast a quench leaves more disorder than a real glass has, and the composition may really crystallise or unmix.", "cell": "Number 6 of 6. One cell's values scatter about the glass's.", "atoms_in_the_cell": {"C": 30, "W": 70}, "structure": {"method": "A learned potential's quench, relaxed in r²SCAN by VASP.", "cubic_cell_side_angstrom": 11.015, "positions_angstrom": {"C": [[4.68, 1.1, 0.29], [7.52, 2.13, 0.24], [4.17, 6.5, 10.71], [3.44, 5.6, 4.03], [9.24, 0.78, 2.15], [9.62, 4.25, 7.93], [8.78, 5.98, 5.3], [5.82, 4.99, 7.71], [5.78, 10.91, 6.29], [1.7, 6.19, 6.5], [9.47, 0.33, 6.43], [2.85, 0.7, 6.21], [6.19, 4.72, 4.27], [9.04, 7.46, 9.44], [1.03, 9.82, 7.49], [2.84, 4.32, 7.8], [3.16, 3.28, 10.32], [4.48, 9.24, 1.69], [0.74, 1.61, 4.07], [1.09, 7.37, 3.58], [7.8, 9.36, 3.58], [0.56, 9.6, 1.41], [0.63, 4.77, 9.8], [2.58, 3.99, 1.93], [1.08, 8.44, 10.01], [9.44, 3.23, 3.84], [3.57, 8.18, 7.43], [8.95, 8.25, 1.02], [10.51, 2.83, 0.4], [4.18, 8.42, 4.42]], "W": [[2.59, 8.64, 2.51], [0.28, 9.07, 4.44], [1.36, 0.09, 2.8], [7.72, 10.36, 5.66], [1.57, 5.34, 3.08], [4.06, 0.13, 2.38], [2.02, 10.05, 10.9], [2.93, 2.14, 1.15], [1.55, 7.73, 7.82], [10.98, 6.4, 5.3], [6.88, 4.1, 10.81], [4.62, 1.5, 7.16], [6.82, 6.25, 6.41], [10.2, 9.21, 6.97], [3.43, 1.11, 9.63], [2.73, 4.51, 5.69], [6.01, 10.39, 8.3], [2.35, 7.35, 0.27], [7.25, 2.96, 4.01], [10.17, 9.2, 10.67], [5.74, 9.19, 3.39], [0.67, 2.85, 2.32], [10.23, 2.22, 7.43], [5.34, 7.45, 1.18], [4.37, 8.35, 9.45], [7.63, 8.3, 7.81], [9.65, 1.21, 4.31], [6.26, 1.57, 9.65], [7.72, 7.46, 2.46], [7.31, 0.34, 2.97], [0.49, 0.31, 8.98], [9.45, 5.2, 3.23], [9.08, 2.23, 9.84], [7.64, 3.98, 8.24], [5.87, 2.2, 1.57], [4.37, 4.57, 0.58], [10.95, 4.93, 0.72], [9.61, 9.76, 2.54], [0.72, 0.36, 5.96], [6.71, 5.0, 2.27], [11.01, 6.75, 9.75], [10.83, 7.36, 1.9], [2.64, 7.27, 4.99], [8.6, 6.08, 0.28], [4.61, 3.6, 8.78], [5.27, 6.55, 4.12], [5.5, 10.2, 0.14], [5.42, 1.06, 4.57], [5.61, 3.7, 6.04], [8.7, 7.98, 4.96], [7.45, 1.69, 6.94], [5.23, 8.63, 6.28], [9.42, 6.38, 7.51], [5.93, 6.17, 9.48], [7.38, 8.42, 10.44], [3.14, 10.17, 4.8], [1.04, 2.79, 10.02], [10.81, 0.7, 0.66], [2.8, 2.0, 4.59], [8.73, 10.83, 8.71], [8.89, 2.88, 1.71], [2.06, 2.33, 7.39], [4.29, 3.82, 3.35], [0.64, 4.76, 7.68], [2.62, 5.33, 9.62], [8.02, 0.11, 0.38], [0.36, 3.41, 5.04], [8.88, 4.05, 5.83], [2.98, 10.2, 7.64], [4.07, 6.15, 7.34]]}}, "density": {"method": "The volume that VASP's r²SCAN gave after the learned potential's quench.", "known_error": "Against 31 measured amorphous metals it was 3% high on average, and its root-mean-square error in a change was 9%.", "g_per_cm3": 16.4}, "resistivity": {"method": "Calculated by the Kubo–Greenwood formula, in r²SCAN without spin, by our plane-wave PAW DFT code, at 500 eV on a shifted 3×3×3 mesh. The formula's delta function is broadened to a half-width of 0.1 eV at 1/e of its height. The conductivity is averaged over the axes. The structure is VASP's relaxed one, with no thermal motion, so the temperature enters only by the Fermi function. Spin–orbit coupling, localisation beyond the cell, and a real sample's impurities, voids and surfaces are left out.", "known_error": "It narrowly missed our bar on 93 measured amorphous metals with under 40% of Mn, Fe and Co. It was about 10% low on average, and the root-mean-square error of the logarithm was 26% (32% among films), against 53% for one constant. By a split made afterwards, the 71 that are based on transition metals give 21% against 28%, with 83% of clearly different pairs in the right order, where our bar is 85%. All ten that measure over 300 µΩ cm came out at 0.4 to 0.7 of that. Only one of the 93 held nitrogen, and none was a boride or phosphide of an early transition metal.", "cautions": ["Some of these results are doubtful; see the notes after them."], "at_300_k_microohm_cm": 178.0, "at_other_broadenings_microohm_cm": {"0.05 eV": 201.0, "0.2 eV": 165.0, "0.4 eV": 157.0}, "notes_on_the_results": {"cautions": ["In this cell, the program found no broadening at which the conductivity is level at 300 K.", "Among the checked alloys that were calculated at 100 to 200 µΩ cm, one constant did as well as this method (22%), so a small difference from another such alloy may not be real."]}}, "density_of_states": {"method": "Our sums over the same levels, in r²SCAN without spin, by our plane-wave PAW DFT code, each broadened by exp(−x²/s²) with s = 0.15 eV, and counting both spins.", "known_error": "It wasn't checked against measurements. A measured Sommerfeld coefficient is larger than the bare one, by the electrons' coupling to vibrations and spins.", "at_the_fermi_level_per_ev_and_atom": 0.45}, "run_times": ["r²SCAN ground state and Kubo–Greenwood sums in our DFT code (100 atoms): 144 s on 16 vCPUs (AMD EPYC)."]}